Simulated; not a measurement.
{"formula": "La10OSe14", "space_group": "I4_1/acd", "property": "cell", "units": {"volume": "Å³ per atom", "a": "Å", "c": "Å"}, "notes": ["A calculated cell leaves out zero-point and thermal expansion, unless its method names them.", "The starting structure is a measured one from the Crystallography Open Database, with 100 atoms in the primitive cell.", "A method without structure_from relaxed the crystal itself. Its time sums all of its runs on this crystal, with any search of magnetic orders. A method with structure_from starts from that ground state, whose runs its time leaves out, and so does one with relaxed_again_from, which then relaxes the crystal by its own method. Runs on elements and free atoms, which many crystals share, are mostly left out too. Machines differ, so like runs' times can differ severalfold. K-points are counted before symmetry."], "calculated": {"the local density approximation": [{"method": "LDA", "program": "our DFT code", "values": {"volume": 25.23, "a": 15.635, "c": 20.646}, "vCPU_hours": 2.5, "longest_run": "Our DFT code, LDA single point with band energies (100 atoms, 4 k-points, bands at 25 k-points): 4.5 min on 16 vCPUs (Intel Xeon)"}], "GGAs": [{"method": "AM05", "program": "VASP 6.6.1", "values": {"volume": 26.0, "a": 15.789, "c": 20.861}}, {"method": "BLYP", "program": "our DFT code", "values": {"volume": 28.91, "a": 16.328, "c": 21.686}, "vCPU_hours": 2.0, "longest_run": "Our DFT code, BLYP single point with band energies (100 atoms, 4 k-points, bands at 25 k-points): 2.6 min on 16 vCPUs (AMD EPYC)"}, {"method": "PBE", "program": "VASP 6.6.1", "values": {"volume": 27.13, "a": 16.003, "c": 21.188}}, {"method": "PBE", "program": "our DFT code", "values": {"volume": 27.14, "a": 16.005, "c": 21.188}, "vCPU_hours": 2.3, "longest_run": "Our DFT code, PBE single point with band energies (100 atoms, 4 k-points, bands at 25 k-points): 3.6 min on 16 vCPUs (Intel Xeon)"}, {"method": "PBEsol", "program": "our DFT code", "values": {"volume": 25.86, "a": 15.761, "c": 20.82}, "vCPU_hours": 2.4, "longest_run": "Our DFT code, PBEsol single point with band energies (100 atoms, 4 k-points, bands at 25 k-points): 3.2 min on 16 vCPUs (Intel Xeon)"}, {"method": "PBEsol", "program": "VASP 6.6.1", "values": {"volume": 25.86, "a": 15.759, "c": 20.824}}, {"method": "revPBE", "program": "our DFT code", "values": {"volume": 27.76, "a": 16.124, "c": 21.355}, "vCPU_hours": 2.2, "longest_run": "Our DFT code, revPBE single point with band energies (100 atoms, 4 k-points, bands at 25 k-points): 3.0 min on 16 vCPUs (Intel Xeon)"}, {"method": "RPBE", "program": "our DFT code", "values": {"volume": 28.01, "a": 16.172, "c": 21.424}, "vCPU_hours": 2.0, "longest_run": "Our DFT code, RPBE single point with band energies (100 atoms, 4 k-points, bands at 25 k-points): 2.7 min on 16 vCPUs (AMD EPYC)"}], "GGAs with dispersion forces": [{"method": "BEEF-vdW", "program": "VASP 6.6.1", "values": {"volume": 27.6, "a": 16.094, "c": 21.314}}, {"method": "optB86b-vdW", "program": "VASP 6.6.1", "values": {"volume": 26.48, "a": 15.887, "c": 20.983}}, {"method": "optB88-vdW", "program": "VASP 6.6.1", "values": {"volume": 26.98, "a": 15.979, "c": 21.135}}, {"method": "PBE+D3", "program": "our DFT code", "values": {"volume": 26.12, "a": 15.805, "c": 20.915}, "vCPU_hours": 1.9, "longest_run": "Our DFT code, PBE+D3 single point with band energies (100 atoms, 4 k-points, bands at 25 k-points): 3.2 min on 16 vCPUs (Intel Xeon)"}, {"method": "rev-vdW-DF2", "program": "VASP 6.6.1", "values": {"volume": 26.53, "a": 15.892, "c": 21.009}}, {"method": "revPBE+D3", "program": "our DFT code", "values": {"volume": 25.82, "a": 15.744, "c": 20.836}, "vCPU_hours": 2.3, "longest_run": "Our DFT code, revPBE+D3 single point with band energies (100 atoms, 4 k-points, bands at 25 k-points): 2.5 min on 16 vCPUs (AMD EPYC)"}, {"method": "rVV10", "program": "VASP 6.6.1", "values": {"volume": 27.73, "a": 16.116, "c": 21.358}}, {"method": "vdW-DF-cx", "program": "VASP 6.6.1", "values": {"volume": 26.06, "a": 15.806, "c": 20.859}}, {"method": "vdW-DF3-opt2", "program": "VASP 6.6.1", "values": {"volume": 26.38, "a": 15.868, "c": 20.955}}], "meta-GGAs": [{"method": "LAK", "program": "VASP 6.6.1", "values": {"volume": 28.33, "a": 16.221, "c": 21.53}}, {"method": "MS2", "program": "VASP 6.6.1", "values": {"volume": 26.53, "a": 15.891, "c": 21.014}}, {"method": "revTPSS", "program": "VASP 6.6.1", "values": {"volume": 26.63, "a": 15.926, "c": 21.001}}, {"method": "r²SCAN", "program": "our DFT code", "values": {"volume": 27.1, "a": 16.002, "c": 21.167}, "vCPU_hours": 2.7, "longest_run": "Our DFT code, r²SCAN single point with band energies (100 atoms, 4 k-points, bands at 25 k-points): 3.6 min on 16 vCPUs (AMD EPYC)"}, {"method": "r²SCAN+D3", "program": "our DFT code", "values": {"volume": 26.64, "a": 15.911, "c": 21.042}, "vCPU_hours": 2.5, "longest_run": "Our DFT code, r²SCAN+D3 single point with band energies (100 atoms, 4 k-points, bands at 25 k-points): 4.0 min on 16 vCPUs (Intel Xeon)"}, {"method": "r²SCAN+D4", "program": "our DFT code", "values": {"volume": 26.82, "a": 15.946, "c": 21.091}, "vCPU_hours": 2.9, "longest_run": "Our DFT code, r²SCAN+D4 single point with band energies (100 atoms, 4 k-points, bands at 25 k-points): 3.4 min on 16 vCPUs (AMD EPYC)"}, {"method": "r²SCAN+rVV10", "program": "our DFT code", "values": {"volume": 26.7, "a": 15.925, "c": 21.052}, "vCPU_hours": 3.5, "longest_run": "Our DFT code, r²SCAN+rVV10 single point (100 atoms, 16 k-points): 4.6 min on 16 vCPUs (AMD EPYC)"}], "hybrid functionals": [{"method": "B3LYP", "program": "our DFT code", "values": {"volume": 28.31, "a": 16.221, "c": 21.516}, "vCPU_hours": 9.0, "longest_run": "Our DFT code, B3LYP single point with band energies (100 atoms, 2 k-points, bands at 1 k-point): 6.2 min on 32 vCPUs (Intel Xeon)"}, {"method": "HSE06", "program": "our DFT code", "values": {"volume": 26.8, "a": 15.946, "c": 21.081}, "vCPU_hours": 10, "longest_run": "Our DFT code, r²SCAN single point with band energies (100 atoms, 4 k-points, bands at 25 k-points): 9.3 min on 16 vCPUs (Intel Xeon)"}, {"method": "HSE06+D3", "program": "our DFT code", "values": {"volume": 25.46, "a": 15.677, "c": 20.717}, "vCPU_hours": 9.0, "longest_run": "Our DFT code, r²SCAN+rVV10 single point with band energies (100 atoms, 4 k-points, bands at 25 k-points): 4.9 min on 16 vCPUs (Intel Xeon)"}, {"method": "HSEsol", "program": "our DFT code", "values": {"volume": 26.02, "a": 15.795, "c": 20.862}, "vCPU_hours": 70, "longest_run": "Our DFT code, HSEsol relaxation (100 atoms, 1 k-point, 7 steps): 2.0 h on 32 vCPUs (Intel Xeon)"}, {"method": "PBE0", "program": "our DFT code", "values": {"volume": 26.82, "a": 15.95, "c": 21.088}, "vCPU_hours": 7.7, "longest_run": "Our DFT code, r²SCAN single point with band energies (100 atoms, 4 k-points, bands at 25 k-points): 4.8 min on 16 vCPUs (Intel Xeon)"}, {"method": "r²SCAN0", "program": "our DFT code", "values": {"volume": 26.94, "a": 15.972, "c": 21.119}, "vCPU_hours": 9.2, "longest_run": "Our DFT code, r²SCAN0 single point with band energies (100 atoms, 4 k-points, bands at 1 k-point): 7.2 min on 32 vCPUs (AMD EPYC)"}, {"method": "r²SCANh", "program": "our DFT code", "values": {"volume": 27.03, "a": 15.992, "c": 21.138}, "vCPU_hours": 7.7, "longest_run": "Our DFT code, r²SCAN single point with band energies (100 atoms, 4 k-points, bands at 25 k-points): 5.2 min on 16 vCPUs (Intel Xeon)"}]}, "without_a_value": [{"methods": ["HSE06 in VASP"], "why": "Our set-up doesn't run it: That cell is over our size limit for HSE06, which counts the cell's volume and its electrons."}, {"methods": ["vdW-DF2 in VASP", "SCAN in VASP", "r²SCAN in VASP"], "why": "It gave no result. It was stopped before it finished."}, {"methods": ["r²SCAN-L in VASP"], "why": "Our set-up doesn't run it."}, {"methods": ["OFR2 in VASP"], "why": "Our set-up doesn't run it."}, {"methods": ["r²SCAN in ABINIT"]}]}